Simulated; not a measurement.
{"formula": "Th2N2Te", "space_group": "I4/mmm", "property": "surface energy and band edges", "of": {"face": "(1 0 1)", "termination": "half a plane of Te, with N at 0.98 Å beneath it as cut"}, "method": {"name": "r²SCAN on a slab", "program": "dft"}, "notes": ["The cut leaves half of one plane on each side, and a face that ends in a whole plane can have very different values.", "The cut breaks 14.1 Th–Te (3.61 Å) and 7.1 Th–N (2.35 Å) bonds per nm², for the two new faces together.", "The slab is bare and stoichiometric. A learned potential (PET-OMat) chose its cut and starting positions, from which r²SCAN relaxed it.", "The values leave out spin–orbit coupling.", "The remaining notes are on the crystal's structure and ground state.", "The gap in r²SCAN is typically 20 to 30% too narrow, by our tests.", "With spin–orbit coupling a gap in r²SCAN is usually too narrow, so it needn't be nearer the real one than the gap without."], "caution": "Some of these results are doubtful; see the notes after them.", "structure": {"cell": {"a": 4.103, "c": 13.177}, "sites": [["Th", "4e", 0, 0, 0.3364], ["N", "4d", 0, 0.5, 0.25], ["Te", "2a", 0, 0, 0]], "relaxed_in": "r²SCAN", "starting_structure": "a measured one from the Crystallography Open Database", "slab": {"atoms": 40, "thickness_A": 15.7, "surface_cell": {"a": 7.2, "b": 8.21, "gamma": 73.4}}}, "values": {"surface_energy_J_per_m2": null, "ionisation_energy_eV": null, "electron_affinity_eV": null}, "ground_state": {"method": "r²SCAN", "program": "dft", "energy_above_hull_meV_per_atom": 0, "magnetic_order": "none"}, "notes_on_the_results": {"notes": ["More than 3.5 Å below the face, neighbouring atoms move 0.5 Å against each other as the slab relaxes, so it may no longer be a piece of this crystal. So its figures are unreliable, and none is given as a value."], "on_the_method": {"known_error": "None applies, since it gives no value."}}, "run_times": {"this_property": ["The learned potential PET-OMat, first guess at the structure, which DFT may not use (5 atoms): 15 s on 4 vCPUs (AMD EPYC).", "The learned potential PET-OMat, screening and relaxations of candidate slabs, 3 runs (at most 128 atoms): from 26 s (1 face) to 2.1 min (12 faces) on 16 vCPUs (AMD EPYC), summing to 3.4 min.", "r²SCAN relaxation in a fixed cell, 2 runs (cell with vacuum): 22 s (20 atoms, 9 k-points, 6 steps) and 38 s (25 atoms, 8 k-points, 5 steps) on 4 vCPUs (Intel Xeon 6975P-C).", "r²SCAN single point, 4 runs: from 5 s (5 atoms, 135 k-points) to 30 s (25 atoms, 15 k-points, cell with vacuum) on 4 vCPUs, summing to 59 s.", "r²SCAN relaxation in a fixed cell, 5 runs (cell with vacuum): from 16 s (30 atoms, 9 k-points, 5 steps) to 34 s (40 atoms, 6 k-points, 6 steps) on 16 vCPUs (AMD EPYC), summing to 1.9 min.", "r²SCAN single point, 7 runs: from 8 s (5 atoms, 105 k-points) to 50 s (30 atoms, 16 k-points, cell with vacuum) on 4 vCPUs (AMD EPYC), summing to 2.8 min.", "r²SCAN single point, 3 runs (cell with vacuum): from 15 s (30 atoms, 15 k-points) to 24 s (40 atoms, 9 k-points) on 16 vCPUs (AMD EPYC), summing to 63 s.", "r²SCAN single point with band energies, 3 runs (cell with vacuum): from 37 s (30 atoms, 15 k-points, bands at 32 k-points) to 41 s (30 atoms, 16 k-points, bands at 28 k-points) on 16 vCPUs (AMD EPYC), summing to 2.0 min.", "r²SCAN single point with band energies, 2 runs (5 atoms, bands at 1 k-point): 6 s (147 k-points) and 6 s (75 k-points) on 4 vCPUs (AMD EPYC).", "HSE06 single point with band energies (5 atoms, 147 k-points, bands at 1 k-point): 13 s on 16 vCPUs (AMD EPYC).", "HSE06 single point, 3 runs (cell with vacuum): from 27 s (20 atoms, 9 k-points) to 48 s (25 atoms, 6 k-points) on 16 vCPUs (AMD EPYC), summing to 1.8 min.", "Together these used 3.1 vCPU-hours.", "These runs were for 4 cuts of its faces together."]}}